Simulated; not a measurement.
{"formula": "Rb2TlLaCl6", "space_group": "P2_1/c", "property": "Bader charges", "method": {"name": "r²SCAN+rVV10, with Bader's analysis of the density", "program": "our DFT code", "known_error": "In our tests on over 100 crystals, our DFT code's and VASP's mean charges of an element differed by 0.01 e in the median, and by about 0.3 e at most, in perchlorates, where our DFT code's match a calculation with all the electrons."}, "notes": ["A Bader charge is not an oxidation state: in a salt it's usually smaller, and in an alloy it also counts how the atoms share the space.", "Our own script averages the atoms' charges, and gives any maximum of the density on a bond between two like atoms of a non-metal or metalloid to those atoms.", "The values leave out spin–orbit coupling.", "The remaining notes are on the crystal's structure and ground state.", "Without spin–orbit coupling, the gap in r²SCAN+rVV10 of a halide of Tl or Pb is typically about 10% too narrow.", "With spin–orbit coupling a gap in r²SCAN+rVV10 is usually too narrow, so it needn't be nearer the real one than the gap without."], "structure": {"cell": {"a": 7.564, "b": 8.3, "c": 12.752, "beta": 122.09}, "sites": [["Rb", "4e", 0.2058, 0.0845, 0.7435], ["Tl", "2a", 0, 0, 0], ["La", "2d", 0.5, 0, 0.5], ["Cl", "4e", 0.1461, 0.1733, 0.4473], ["Cl", "4e", 0.2614, 0.7179, 0.4259], ["Cl", "4e", 0.3999, 0.0592, 0.2601]], "relaxed_in": "r²SCAN+rVV10", "starting_structure": "a calculated one from the Alexandria database"}, "values": {"mean_charges_e": {"Rb": 0.87, "Tl": 0.75, "La": 2.11, "Cl": -0.77}, "mean_basin_volumes_Å3": {"Rb": 28.8, "Tl": 32.1, "La": 20.6, "Cl": 37.1}}, "ground_state": {"method": "r²SCAN+rVV10", "program": "our DFT code", "energy_above_hull_meV_per_atom": 61, "magnetic_order": "none"}, "run_times": {"this_property": ["Our DFT code, r²SCAN+rVV10 single point with Bader charges (20 atoms, 60 k-points): 12 s on 16 vCPUs (AMD EPYC)."]}}